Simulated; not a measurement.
{"formula": "CsAgO", "space_group": "I4/mmm", "property": "point defect", "of": {"defect": "C on O's site"}, "method": {"name": "r²SCAN+rVV10 supercell at one k-point, searched from several starting structures in PBEsol, corrected for its size, and set against HSE06's band edges", "program": "VASP 6.6.1, with our DFT code for the band edges and the permittivity, and pydefect 0.10.1 for the correction", "known_error": "Twenty-four acceptors' levels were 0.26 eV from measured ones on average, and mostly too deep; formation energies were 0.5 eV off for Schottky and Frenkel pairs, nearly all in halides, and a like calculation of neutral oxygen vacancies was 0.8 eV off."}, "notes": ["Charges from +2 to −2 were calculated, in a supercell of 48 atoms whose images lie 11.8 Å apart. There, at one mean-value k-point, away from Γ, VASP relaxed 17 defect structures with PBEsol, and then, with r²SCAN+rVV10, the best at each charge that the defect held. A relaxation stops, often at its first step in the second functional, once it is predicted to gain under 4 meV more in the first or 8 meV in the second, and that gain is counted. One that runs out of steps may have up to 50 meV left. The size correction (after Kumagai and Oba) uses a static permittivity of 6.4 to 7.0 by axis.", "O₂ is taken as no richer than at 1000 K and 1 bar, and all else is at 0 K.", "The remaining notes are on the crystal's structure and ground state.", "A measured crystal that otherwise matches it is reported with a distortion to a lower symmetry, which the calculated one lacks.", "r²SCAN+rVV10 puts Cu's and Ag's filled d levels too high, so such a compound's gap is typically 0.8 to 1.5 eV too narrow, and can close."], "caution": "Some of these results are doubtful; see the notes after them.", "structure": {"cell": {"a": 10.131, "c": 6.129}, "sites": [["Cs", "8i", 0.3036, 0, 0], ["Ag", "8h", 0.3572, 0.3572, 0], ["O", "8j", 0.2144, 0.5, 0]], "relaxed_in": "r²SCAN+rVV10", "starting_structure": "a measured one from the Crystallography Open Database"}, "values": {"host_band_gap_eV": 2.75, "stable_charges": [2, 1, 0, -1], "transition_levels": [{"charges": "+2/+1", "above_valence_band_eV": 0.6, "below_conduction_band_eV": 2.15}, {"charges": "+1/0", "above_valence_band_eV": 1.75, "below_conduction_band_eV": 0.99}, {"charges": "0/-1", "above_valence_band_eV": 2.31, "below_conduction_band_eV": 0.43}], "formation_energy_with_fermi_level_at_valence_band_top_eV": {"+2": 6.44, "+1": 7.04, "0": 8.79, "-1": 11.11}, "formation_energy_with_fermi_level_in_mid_gap_eV": 8.41, "growth_for_these_energies": {"favours_the_defect": "most", "chemical_potentials_from_elements_at_0_K_eV": {"C": -4.95, "O": -1.38}, "in_equilibrium_with": ["elemental Ag", "solid Cs₃AgO₂ (structure by analogy)", "solid Cs₂CO₃ from the Materials Project"]}, "unpaired_electrons": {"+2": 0, "+1": 1, "0": 2, "-1": 1}, "capture_of_a_carrier": {"charge_before": 0, "captures": "hole", "zero_phonon_line_eV": 1.76, "relaxation_energy_eV": 0.36, "mean_phonon_energy_meV": 84, "huang_rhys_factor": null, "classical_barrier_to_nonradiative_capture_eV": 1.36, "emission_peak_if_radiative_eV": 1.4, "emission_width_at_300_K_eV": 0.43}}, "ground_state": {"method": "r²SCAN+rVV10", "program": "our DFT code", "energy_above_hull_meV_per_atom": 0, "magnetic_order": "none"}, "notes_on_the_results": {"notes": ["Aligned by the mean electrostatic potential, HSE06's valence-band top lies 0.71 eV below r²SCAN+rVV10's, and its conduction-band bottom 0.26 eV above r²SCAN+rVV10's, whose gap is 1.77 eV with the supercell's settings. Unless it is said below, a deep level stays put while those edges move, so its depth changes by that edge's shift.", "At a charge of −1, with one unpaired electron and 56% of the atoms' spin on one C and one O, it has 1 O at 1.25 Å and 2 Ag at 2.03 to 2.10 Å, where O had 2 Ag at 2.05 Å and 2 Cs at 2.95 Å (of which 2 Cs are now 3.46 to 3.60 Å away), and lies 0.4 Å off the site, and one O atom has moved 4.6 Å towards the defect's site. At a charge of 0, with two unpaired electrons and 56% of the atoms' spin on one C and one O, it has 1 O at 1.23 Å and 2 Ag at 2.01 to 2.11 Å, where O had 2 Ag at 2.05 Å and 2 Cs at 2.95 Å (of which 2 Cs are now 3.49 to 3.71 Å away), and lies 0.4 Å off the site, and one O atom has moved 4.5 Å towards the defect's site. At a charge of +1, with one unpaired electron and 52% of the atoms' spin on one O and one C, it has 1 O at 1.20 Å and 2 Ag at 2.02 to 2.16 Å, where O had 2 Ag at 2.05 Å and 2 Cs at 2.95 Å (of which 2 Cs are now 3.51 to 3.65 Å away), and lies 0.3 Å off the site, and one O atom has moved 4.6 Å towards the defect's site. At a charge of +2, it has 1 O at 1.19 Å and 2 Ag at 1.99 to 2.23 Å, where O had 2 Ag at 2.05 Å and 2 Cs at 2.95 Å (of which 2 Cs are now 3.58 to 3.81 Å away), and lies 0.5 Å off the site, and one O atom has moved 4.3 Å towards the defect's site.", "At a charge of 0 the defect can capture a hole from the valence-band top, which frees 1.76 eV. The atoms then move, by 6.1 amu^½ Å in mass-weighted distance, and give 0.36 eV to phonons, so the emission peaks at 1.40 eV. Of that relaxation, 0.21 eV is the correction for the cell's size, mostly for the ions' polarisation beyond it. The motion and its forces are only those within the cell. By the forces that set off that motion, the phonons' mean energy is 84 meV, and so the Huang–Rhys factor is 4.2. That makes the band 0.41 eV wide at half its height in the cold, and 0.43 eV at 300 K. The two states' parabolas cross 1.4 eV up, which is the classical barrier to capture without light. Any error in HSE06's gap passes into these energies. Stiff modes rule the phonons' mean energy, and far softer ones the atoms' motion, so that Huang–Rhys factor can't be trusted. In our tests in GaN, this method's emission peaks were 0.15 to 0.9 eV too low.", "With the Fermi level at the valence-band top, the formation energy is 14.91 eV at a charge of −2. By these runs that charge is never stable, and in a larger cell the defect may not keep it.", "The level (+2/+1) lies inside r²SCAN's own valence band, and would leave the gap if it moved with that edge to HSE06's. Each charge's spin was chosen at a k-point that splits degenerate levels, and in PBEsol unless another came close there, so a higher one may be the true one. Only the nearest neighbours are listed, so longer bonds may be left out. HSE06 often makes so wide a gap too narrow, by a few tenths of an eV or, in the widest, by over 2 eV, so levels may lie further from one edge or both than is given, and one just inside the true gap may be missed. The edges' error also passes into the formation energies of charged states, and of those with a shallow or localised carrier.", "The remaining notes are on the crystal's structure and ground state.", "The crystal's relaxation began in space group I4/m with 12 atoms in the primitive cell, and ended within 0.03 Å of the higher symmetry of space group I4/mmm.", "Learned potentials relaxed some other structures of this formula and put them higher, and DFT didn't calculate them, so one may still be lower."]}, "run_times": {"this_property": ["Our DFT code, r²SCAN single point, 2 runs (12 atoms): 8 s (32 k-points) and 17 s (160 k-points) on 4 vCPUs (AMD EPYC).", "Our DFT code, r²SCAN single point with band energies, 2 runs (12 atoms, 32 k-points): 7 s (bands at 3 k-points) and 16 s (bands at 34 k-points) on 4 vCPUs (AMD EPYC).", "Our DFT code, HSE06 single point (12 atoms, 45 k-points): 41 s on 16 vCPUs (AMD EPYC).", "Our DFT code, r²SCAN single point with band energies (12 atoms, 81 k-points, bands at 4 k-points): 13 s on 4 vCPUs (AMD EPYC).", "Our DFT code, r²SCAN DFPT Γ-point phonons, permittivity and Born charges with their ground state (12 atoms, 45 k-points, further k-points of its own for the field's response): 34 s on 16 vCPUs (AMD EPYC).", "pydefect, finite-size charge corrections, 19 runs: 2 to 3 s each on 4 vCPUs, summing to 45 s.", "Its runs, timed or not, include those on the perfect crystal, and any on an element, but not those behind its hull of competing phases."]}}